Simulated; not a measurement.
{"conductor": "Ru (hcp)", "boundary": "(10-12)[1-210] symmetric tilt boundary", "disorientation_deg": 85, "guest": "H", "series": ["The resistance that guests add to the (10-12)[1-210] symmetric tilt boundary of Ru (hcp)", "The resistance that H adds to conductors' grain boundaries"], "method": "Landauer transmission at zero bias between two semi-infinite perfect crystals, from plane-wave PAW DFT in our DFT code, in r²SCAN, PBEsol and LAK (the meta-GGA of Lebeda, Aschebrock and Kümmel), all on one structure. The junction's potential comes from a slab of 63 atoms, with about 15 Å or more of each crystal, k-points that span 38 Å or more, a Gaussian smearing of 0.1 eV and no search for lower electronic states. The program then solved that slab again with Fermi–Dirac occupations at 300 K, on k-points that it chose for an error of 1% in the resistance (336 inequivalent ones in r²SCAN, where the table of runs counts the first run's). Each crystal's potential comes from a bulk run of its own. The plane waves fade out smoothly around 510 eV in r²SCAN, 480 eV in PBEsol and 570 eV in LAK. The conductance per area, G, is averaged over the electrons' energies at 300 K, with the atoms at rest, and is summed over 1,108 inequivalent k-points in r²SCAN, which the program refined. With G₁ and G₂ the perfect crystals' ballistic conductances, the specific resistance is 1/G − (1/G₁ + 1/G₂)/2, a formula that takes the arriving electrons' directions to be randomised. 1 fΩ m² is 10⁻¹⁵ Ω m². Those sizes and methods are of the cell with 5.84 guests per nm². The clean boundary has the same cutoffs, in its own repeat.", "structure_found_by": "The clean boundary is flat, ordered and at 0 K. 2,447 trials on interatomic potentials, ranked by the learned potential PET-MAD, proposed its forms. r²SCAN relaxed the best in a periodic bicrystal, whose boundaries are about 13 Å apart, and this is the lowest that ended soundly, or the simplest that ties with it. It was then set between two perfect crystals at r²SCAN's lattice, which were held at the offset of that bicrystal's grains, and r²SCAN relaxed the 19 Å between them again, in a slab with about 7 Å or more of each. At 1.46 guests per nm², a learned potential proposed the guest's sites, r²SCAN relaxed 7 of them, and the lowest sound one was taken. Each denser cell starts from that site in a smaller repeat, with no new search, so it needn't be the lowest form at its coverage, and whether it would form wasn't calculated. Every cell was relaxed as a bicrystal with guests at one of its two boundaries, whose grains could part and slide, and then between perfect crystals as the clean one was. The guests are an ordered array, and not a random one. The dilute guest had no moment over 0.1 μB, so no cell has spin.", "tests": "On 15 ordered grain boundaries in 11 conductors, 25 Å of each crystal in the slab changed the resistance by at most 0.5%. Relaxing a region about 10 Å thicker around each of those boundaries changed its resistance by at most 2%. As a second code, SIESTA with TBtrans repeated 200 of our smaller ordered boundaries in PBEsol, on the same structures and by the same formula. Of those, 95 had a guest, and 183 were drawn at random. It gave no result on 2 more. Our DFT code's whole resistance differed from SIESTA's by a median 1.3%, and by at most 20%. In seven null tests, in which the guest was the host's own atom in a shaken supercell, the resistance came within 1.5% of the clean boundary's, and our margin for a real change is twice that. Without the refined run, what the guests add in the main method moved by a median 0.2% of the clean boundary's resistance, and by at most 3%, in 51 cells of 19 cases. A null test at copper's coherent twin was then 3.6% off, so without that run the margin is 7% at a boundary that reflects under a tenth.", "lab_check": "We found no usable measurement of what a known amount of an impurity adds to a boundary's resistance. On elemental metals' clean boundaries this method missed its lab check, as in earlier studies, since real polycrystals resisted up to several times as much.", "the_dilute_site": {"about": "In r²SCAN, PBEsol and RPBE, on r²SCAN's structures, scaled to each method's lattice, at a fixed length and at 0 K. A negative energy favours the boundary over the guest's lowest site in the bulk. In 20 tests, twice the area moved such an energy by about 0.04 eV on average (3 to 6% of the mean size), and by 0.2 eV at most. The lab check above isn't of these energies.", "sort": "an added atom", "distance_from_the_boundary's_plane_A": 1.27, "segregation_energy_eV": {"r²SCAN": -0.09, "PBEsol": -0.11, "RPBE": -0.08}}, "by_coverage": [{"guests_per_nm2": 1.46, "guests'_spacing_along_their_rows_and_between_those_A": [8.3, 8.2], "doubts": ["Some of these results are doubtful; see the notes after them."], "results": {"r²SCAN": {"specific_resistance_fOhm_m2": 0.541, "conductance_per_fOhm_m2": 0.8971, "perfect_crystal's_ballistic_conductance_per_fOhm_m2": 1.74, "percent_of_channels_reflected": 48.5, "program's_estimate_of_the_k_sum's_error_in_the_conductance_percent": 0.8}, "PBEsol": {"specific_resistance_fOhm_m2": 0.54, "conductance_per_fOhm_m2": 0.8954, "perfect_crystal's_ballistic_conductance_per_fOhm_m2": 1.73, "percent_of_channels_reflected": 48.4, "program's_estimate_of_the_k_sum's_error_in_the_conductance_percent": 0.9}, "LAK": {"specific_resistance_fOhm_m2": 0.548, "conductance_per_fOhm_m2": 0.8931, "perfect_crystal's_ballistic_conductance_per_fOhm_m2": 1.75, "percent_of_channels_reflected": 48.9, "program's_estimate_of_the_k_sum's_error_in_the_conductance_percent": 0.8}}, "clean_boundary's_specific_resistance_fOhm_m2": {"r²SCAN": 0.544, "PBEsol": 0.543, "LAK": 0.55}, "added_resistance_fOhm_m2": {"r²SCAN": -0.003, "PBEsol": -0.003, "LAK": -0.002}, "added_as_percent_of_the_clean": {"r²SCAN": 0, "PBEsol": -1, "LAK": 0}, "agreement": "The change is within our margin of 3% in every method.", "in_r²SCAN": {"guest's_neighbours_within_1.25_times_its_shortest_bonds_A": {"Ru": [1.91, 1.91, 1.92, 1.92, 2.18, 2.18]}, "widening_over_the_clean_boundary_A": 0.02, "grains'_slide_from_the_start_A": 0.01, "largest_change_in_a_distance_under_3.5_A_from_the_start_A": 0.01, "guest's_Bader_charge_e": -0.23}, "notes_on_the_results": {"doubts": ["In LAK this cell or the clean one lacks the second, refined self-consistent run, so their difference is less sure.", "In the transmission's longer slab r²SCAN leaves a force of 0.13 eV/Å on a relaxed atom."]}}, {"guests_per_nm2": 2.92, "guests'_spacing_along_their_rows_and_between_those_A": [5.4, 6.3], "doubts": ["Some of these results are doubtful; see the notes after them."], "results": {"r²SCAN": {"specific_resistance_fOhm_m2": 0.542, "conductance_per_fOhm_m2": 0.8946, "perfect_crystal's_ballistic_conductance_per_fOhm_m2": 1.74, "percent_of_channels_reflected": 48.5, "program's_estimate_of_the_k_sum's_error_in_the_conductance_percent": 0.9}, "PBEsol": {"specific_resistance_fOhm_m2": 0.54, "conductance_per_fOhm_m2": 0.894, "perfect_crystal's_ballistic_conductance_per_fOhm_m2": 1.73, "percent_of_channels_reflected": 48.3, "program's_estimate_of_the_k_sum's_error_in_the_conductance_percent": 0.9}, "LAK": {"specific_resistance_fOhm_m2": 0.549, "conductance_per_fOhm_m2": 0.8906, "perfect_crystal's_ballistic_conductance_per_fOhm_m2": 1.74, "percent_of_channels_reflected": 48.9, "program's_estimate_of_the_k_sum's_error_in_the_conductance_percent": 0.9}}, "clean_boundary's_specific_resistance_fOhm_m2": {"r²SCAN": 0.544, "PBEsol": 0.543, "LAK": 0.55}, "added_resistance_fOhm_m2": {"r²SCAN": -0.001, "PBEsol": -0.003, "LAK": 0.0}, "added_as_percent_of_the_clean": {"r²SCAN": 0, "PBEsol": 0, "LAK": 0}, "agreement": "The change is within our margin of 3% in every method.", "in_r²SCAN": {"guest's_neighbours_within_1.25_times_its_shortest_bonds_A": {"Ru": [1.91, 1.91, 1.92, 1.92, 2.18, 2.18]}, "widening_over_the_clean_boundary_A": 0.04, "grains'_slide_from_the_start_A": 0.02, "largest_change_in_a_distance_under_3.5_A_from_the_start_A": 0.09, "guest's_Bader_charge_e": -0.23}, "notes_on_the_results": {"doubts": ["In the transmission's longer slab r²SCAN leaves a force of 0.14 eV/Å on a relaxed atom."]}}, {"guests_per_nm2": 5.84, "guests'_spacing_along_their_rows_and_between_those_A": [2.7, 6.3], "doubts": ["Some of these results are doubtful; see the notes after them."], "results": {"r²SCAN": {"specific_resistance_fOhm_m2": 0.545, "conductance_per_fOhm_m2": 0.8936, "perfect_crystal's_ballistic_conductance_per_fOhm_m2": 1.74, "percent_of_channels_reflected": 48.7, "program's_estimate_of_the_k_sum's_error_in_the_conductance_percent": 0.8}, "PBEsol": {"specific_resistance_fOhm_m2": 0.544, "conductance_per_fOhm_m2": 0.892, "perfect_crystal's_ballistic_conductance_per_fOhm_m2": 1.73, "percent_of_channels_reflected": 48.5, "program's_estimate_of_the_k_sum's_error_in_the_conductance_percent": 0.8}, "LAK": {"specific_resistance_fOhm_m2": 0.552, "conductance_per_fOhm_m2": 0.8892, "perfect_crystal's_ballistic_conductance_per_fOhm_m2": 1.75, "percent_of_channels_reflected": 49.1, "program's_estimate_of_the_k_sum's_error_in_the_conductance_percent": 0.8}}, "clean_boundary's_specific_resistance_fOhm_m2": {"r²SCAN": 0.544, "PBEsol": 0.543, "LAK": 0.55}, "added_resistance_fOhm_m2": {"r²SCAN": 0.001, "PBEsol": 0.001, "LAK": 0.003}, "added_as_percent_of_the_clean": {"r²SCAN": 0, "PBEsol": 0, "LAK": 0}, "agreement": "The change is within our margin of 3% in every method.", "in_r²SCAN": {"guest's_neighbours_within_1.25_times_its_shortest_bonds_A": {"Ru": [1.91, 1.91, 1.93, 1.93, 2.21, 2.21]}, "widening_over_the_clean_boundary_A": 0.08, "grains'_slide_from_the_start_A": 0.03, "largest_change_in_a_distance_under_3.5_A_from_the_start_A": 0.06, "guest's_Bader_charge_e": -0.23}, "notes_on_the_results": {"doubts": ["In the transmission's longer slab r²SCAN leaves a force of 0.13 eV/Å on a relaxed atom."]}}], "the_boundary": {"about": "In r²SCAN, for the clean boundary in the periodic bicrystal. A bond joins atoms within 3.24 Å. An atom is disturbed if its neighbours lie, as a root mean square, over a tenth of the shortest bond from their places in either grain.", "lattice_constants_A": [2.704, 2.704, 4.262], "energy_J_m2": 0.97, "excess_volume_A3_per_A2": 0.09, "repeat's_area_A2": 17.1, "the_boundary's_plane_is": "a mirror", "disturbed_atoms_per_nm2": 11.7, "net_bonds_missing_per_nm2": 0.0, "shortest_distances_A": {"bicrystal": {"Ru–Ru": 2.53}, "bulk": {"Ru–Ru": 2.64}}}, "structure_at_5.84_guests_per_nm2": {"guest's_place_among_the_atoms_between_counted_from_0": 13, "repeat_in_the_plane_A": [[2.7041, 0.0, 0.0], [0.0, 6.3328, 0.0]], "lower_crystal": {"fills_the_heights_below_A": 3.198, "vectors_A": [[-2.7041, 0.0, 0.0], [0.0, -6.3328, 0.0], [1.352, 1.732, 1.5762]], "atoms_A": [["Ru", 0.0, 4.457, 6.088], ["Ru", 1.352, 3.6, 8.19]]}, "atoms_between_A": [["Ru", 0.0, 4.738, 3.458], ["Ru", 1.352, 2.731, 4.512], ["Ru", 1.352, 0.147, 5.03], ["Ru", 0.0, 4.463, 6.08], ["Ru", 0.0, 1.869, 6.612], ["Ru", 1.352, 6.192, 7.67], ["Ru", 1.352, 3.603, 8.171], ["Ru", 0.0, 1.607, 9.24], ["Ru", 0.0, 5.356, 9.779], ["Ru", 1.352, 3.364, 10.748], ["Ru", 1.352, 0.66, 11.379], ["Ru", 0.0, 5.059, 12.629], ["Ru", 0.0, 2.47, 12.709], ["H", 1.352, 5.084, 13.984], ["Ru", 1.352, 0.68, 14.057], ["Ru", 1.352, 3.3, 14.712], ["Ru", 0.0, 5.337, 15.714], ["Ru", 0.0, 1.584, 16.216], ["Ru", 1.352, 3.578, 17.301], ["Ru", 1.352, 6.164, 17.804], ["Ru", 0.0, 1.835, 18.854], ["Ru", 0.0, 4.431, 19.393], ["Ru", 1.352, 0.117, 20.442], ["Ru", 1.352, 2.702, 20.958], ["Ru", 0.0, 4.707, 22.013]], "upper_crystal": {"fills_the_heights_above_A": 22.273, "vectors_A": [[2.7041, 0.0, 0.0], [0.0, 6.3328, 0.0], [-1.352, -1.732, 1.5762]], "atoms_A": [["Ru", 1.352, 3.568, 17.281], ["Ru", 0.0, 4.425, 19.383]]}}, "run_times": ["r²SCAN relaxation between two leads, in our DFT code, 2 runs (42 to 43 atoms): 48 to 122 s each on 16 vCPUs (AMD EPYC).", "r²SCAN relaxation of a bicrystal and its third vector, in our DFT code, 2 runs (128 to 129 atoms): 17 to 19 s each on one H200.", "r²SCAN relaxation between two leads, in our DFT code, 2 runs (85 to 169 atoms): 15 to 33 s each on one H200.", "r²SCAN transmission in our DFT code, 2 runs (125 to 249 atoms): 1,612 to 4,760 s each on one H200.", "PBEsol transmission in our DFT code, 2 runs (125 to 249 atoms): 1,006 to 3,709 s each on one H200.", "transmission in our DFT code, with no result as it passed its time limit: 7,204 s on one H100.", "LAK transmission in our DFT code, in which at least one calculation stopped for want of memory (249 atoms): 926 s on 32 vCPUs (AMD EPYC).", "LAK transmission in our DFT code, 3 runs (62 to 249 atoms): 78 to 2,398 s each on one H200.", "r²SCAN transmission in our DFT code, 2 runs (62 to 63 atoms): 873 to 8,448 s each on 32 vCPUs (AMD EPYC).", "PBEsol transmission in our DFT code, 2 runs (62 to 63 atoms): 710 to 6,102 s each on 32 vCPUs (AMD EPYC, Intel Xeon).", "r²SCAN relaxation of a bicrystal and its third vector, in our DFT code, 4 runs (32 to 65 atoms): 25 to 126 s each on 16 vCPUs (AMD EPYC).", "LAK transmission in our DFT code (63 atoms): 11,957 s on 32 vCPUs (AMD EPYC)."]}